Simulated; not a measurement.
{"material": "amorphous P₀.₇Sc₀.₃O₂.₂ on GaN", "family": "amorphous insulators on GaN and silicon carbide", "design": {"channel": "GaN", "host": "P", "guest": "Sc", "share": 0.3, "nitrogen": 0}, "what": "band alignment of amorphous P₀.₇Sc₀.₃O₂.₂ on GaN(0001)", "method": "The line-up is the mean of 10 stacks in r²SCAN, and the insulator's edges are the median of 5 vibrating cells in dielectric-dependent PBE0. All were quenched with the learned potential PET-MAD. The channel's edges are HSE06's, with spin–orbit coupling. The code is our DFT code, but for the channel's lattice and spin–orbit shift and the permittivity, which are VASP's. The interfaces are abrupt, with no interlayer. A stack has a gap if r²SCAN gives it over 0.3 eV at its one k-point. The others are averaged in, and the barriers are unsound if they are the majority. The optical permittivity is from r²SCAN in VASP.", "check_against_measurements": {"summary": "Barriers for holes were compared with 18 photoemission values from three groups, mostly of simple oxides on GaN. A change of insulator within one group's values was 0.63 eV off, against 1.03 eV for predicting no change, but among the metal oxides alone it was hardly better than predicting no change. Barriers for electrons failed the same check (1.6 eV off, no better than no change), and oxynitrides, the interface's own dipole and the other properties are unchecked.", "properties": {"barrier for holes": {"bar": "missed, with an error in a change of 0.63 eV, where 0.5 was allowed and predicting no change gives 1.03", "least_change_taken_as_resolved": "0.65 eV"}}, "failed": {"barrier for electrons": "an error in a change of 1.63 eV, against a bar of 0.50 and 1.60 for predicting no change"}}, "known_limit": "Against 12 measured cases on GaN and SiC, ten of this method's conduction edges were within about 0.8 eV, as often high as low. MgO's was about 3 eV too low, and that of an oxide of Al and Ti 1.5 eV too high. So a change in the barrier for electrons between insulators was no better than predicting none.", "caveats": ["By our own rule, a cell is partly crystallised if its cations' strongest Bragg peak is over half a perfect crystal's. Glassy ones have 0.15 to 0.4 of it, and some lie between.", "The hybrid's gaps of these glasses can miss those of real films by about 2 eV either way. Silica's is 9.9 eV against a measured 8.9 (Afanas'ev and Stesmans, 2000), and MgO's barriers on GaN are 2.3 eV for holes and 0.1 for electrons, against a measured 1.2 and 2.8 (Supardan and colleagues, 2019)."], "percent_of_stacks_with_a_gap": 100.0, "channel_gap_ev": 3.154, "values": {"electron_barrier_ev": 4.62, "hole_barrier_ev": 1.305, "insulator_gap_ev": 9.079, "density_g_cm3": 2.296, "optical_permittivity": 2.339}, "standard_errors_of_sampling": {"electron_barrier_ev": 0.225, "hole_barrier_ev": 0.222, "insulator_gap_ev": 0.113, "density_g_cm3": 0.059, "optical_permittivity": 0.043}, "partly_crystallised_but_counted_with_the_rest": {"stacks": "0 of 10", "cells_of_the_glass": "0 of 5"}, "definitions": "The barrier for holes is the channel's valence edge less the insulator's, and that for electrons is the insulator's conduction edge less the channel's. By our own rule, the glass's valence edge passes over one filled level for every 20 anions, which in oxides usually puts it 0.2 to 0.7 eV under the highest, and with nitrogen can put it further. Its conduction edge passes over up to as many empty levels that are spread over fewer than ten atoms.", "run_times": ["r²SCAN and HSE06 on the channel's crystal in our DFT code (4 atoms): 11 s on 16 vCPUs (Intel Xeon).", "melt, quench and vibrations of the glass with PET-MAD, 6 runs (109 atoms): 4,209 to 4,578 s each on 4 vCPUs (AMD EPYC).", "r²SCAN relaxation of the glass in our DFT code, 5 runs (109 atoms): 296 to 672 s each on 16 vCPUs (AMD EPYC, Intel Xeon).", "levels of the glass in our DFT code, once with HSE06 and twice with dielectric-dependent PBE0, 5 runs (109 atoms): 243 to 1,082 s each on 16 vCPUs (AMD EPYC, Intel Xeon).", "r²SCAN relaxation of the glass in our DFT code, with no result: 1,463 s on 16 vCPUs (AMD EPYC).", "melt and quench of the insulator on the channel with PET-MAD, 10 runs (292 atoms): 1,144 to 2,740 s each on 16 vCPUs (AMD EPYC).", "r²SCAN relaxation of the stack in our DFT code, 10 runs (382 atoms): 506 to 1,544 s each on 16 vCPUs (Intel Xeon)."]}